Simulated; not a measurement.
{"formula": "FeSe2", "space_group": "Pa-3", "property": "point defect", "of": {"defect": "P on Se's site"}, "method": {"name": "HSE06 supercell at one k-point, with the atoms held where r²SCAN left them after a search in PBEsol, and corrected for its size", "program": "VASP 6.6.1, with our DFT code for the band gap and the permittivities, and pydefect 0.10.1 for the correction"}, "notes": ["Charges from +1 to −1 were calculated, in a supercell of 48 atoms whose images lie 10.0 Å apart. There, at one mean-value k-point, away from Γ, VASP relaxed eight defect structures with PBEsol, and then, with r²SCAN, the best at each charge that the defect held. A relaxation stops, often at its first step in the second functional, once it is predicted to gain under 4 meV more in the first or 8 meV in the second, and that gain is counted. One that runs out of steps may have up to 50 meV left. The size correction (after Kumagai and Oba) uses a static permittivity of 21, from our DFT code's perturbation theory with r²SCAN. That functional gives this crystal a direct gap of only 0.47 eV, so the permittivity is a rough one, from a coarse k-mesh that avoids the points of high symmetry.", "HSE06 may make the gap of a non-magnetic compound of Fe far too wide, as it does pyrite's by over 1 eV, so levels may lie nearer one edge or both than is given.", "The remaining notes are on the crystal's structure and ground state.", "A real form can lie above another if it is made at high pressure or temperature. DFT can also misrank two forms, as r²SCAN puts rutile above anatase, and hcp Co above bcc."], "caution": "Some of these results are doubtful; see the notes after them.", "values": {"host_band_gap_eV": 1.58, "stable_charges": [0], "further_charges_may_be_stable": true, "transition_levels": []}, "structure": {"cell": {"a": 5.771}, "sites": [["Fe", "4a", 0, 0, 0], ["Se", "8c", 0.3775, 0.3775, 0.3775]], "relaxed_in": "r²SCAN", "starting_structure": "a calculated one from the Materials Project"}, "ground_state": {"method": "r²SCAN", "program": "our DFT code", "energy_above_hull_meV_per_atom": 52, "magnetic_order": "none"}, "notes_on_the_results": {"notes": ["VASP then ran HSE06 on two of the defect's structures and on the perfect cell, with the atoms held. Those are the states that were stable in r²SCAN or might become so, and the hybrid hasn't tested any other charge. The valence-band top is the perfect cell's highest level, moved by r²SCAN's step from its k-point to the true top, and the gap of 1.6 eV is HSE06's by our DFT code.", "The defect is neutral at every Fermi level, with no level found in the gap. No positive state was found to be stable in the gap. No negative state was found to be stable in the gap (though the crossing (0/−1) lies only 0.13 eV inside the conduction band).", "Counting from the valence-band top, the study from r²SCAN's energies, in the same gap, has (0/−1) at 1.49 eV.", "At a charge of 0, with one unpaired electron and 65% of the atoms' spin on one Fe, it has 3 Fe at 2.30 to 2.39 Å and 1 Se at 2.34 Å, where Se had 3 Fe at 2.40 Å and 1 Se at 2.45 Å.", "In our runs such a defect very seldom keeps an odd electron at every Fermi level, so another stable charge and its level may well have been missed. Only the nearest neighbours are listed, so longer bonds may be left out.", "The remaining notes are on the crystal's structure and ground state.", "Another structure of this formula, a measured one (COD 9017436) in space group Pnnm, lies 31 meV per atom below the crystal.", "In r²SCAN, a gap as narrow as this crystal's is often half the real one, or less."], "on_the_method": {"known_error": "Only two deep acceptors' levels were checked, which were 0.06 and 0.13 eV deeper than measured."}}, "run_times": {"this_property": ["Our DFT code, r²SCAN single point (12 atoms, 54 k-points): 8 s on 4 vCPUs (Intel Xeon).", "Our DFT code, HSE06 single point with band energies (12 atoms, 5×5×5 k-mesh, bands at 1 k-point): 2.2 min on 16 vCPUs (Intel Xeon).", "Our DFT code, r²SCAN single point with band energies (12 atoms, 5×5×5 k-mesh, bands at 4 k-points): 4 s on 4 vCPUs (AMD EPYC).", "Our DFT code, r²SCAN DFPT permittivity and Born charges with their ground state (12 atoms, 54 k-points): 4.0 min on 4 vCPUs (AMD EPYC).", "Our DFT code, r²SCAN DFPT Γ-point phonons with their ground state (12 atoms, 54 k-points): 12 min on 16 vCPUs (Intel Xeon).", "pydefect, finite-size charge corrections, 8 runs: 2 to 3 s each on 4 vCPUs (AMD EPYC), summing to 17 s.", "Its runs, timed or not, include those on the perfect crystal, and the semilocal search for the defect's structures."]}}